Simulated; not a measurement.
{"formula": "Ba3SrTi4O12", "space_group": "I4mm", "property": "electronic permittivity and Born charges", "method": {"name": "HSE06 perturbation theory, with the ions held, on the structure from r²SCAN", "program": "dft", "known_error": "In our tests of HSE06 on 19 crystals without moments, the electronic permittivity was typically 2% from the measured one, and at worst 35% too low."}, "notes": ["The indices and the reflectance, at normal incidence, hold well below the gap and above the vibrations, and the polarisability is by Clausius and Mossotti's relation. A single permittivity is a mean over directions, and the single index and the reflectance follow from the mean electronic permittivity. The principal indices are listed lowest first, and the birefringence is their spread.", "Tensors have x along a and y in the plane of a and b, and a Born tensor is that of the atom at its site's listed position, with a row for each direction of the field. An element's sites are numbered in the structure's order.", "The remaining notes are on the crystal's structure and ground state.", "The gap in r²SCAN is typically 20 to 30% too narrow, by our tests."], "caution": "Some of these results are doubtful; see the notes after them.", "values": {"electronic_permittivity": 4.98, "refractive_index": 2.23, "principal_refractive_indices": [2.172, 2.261, 2.261], "birefringence": 0.088, "reflectance_below_the_gap": 0.145, "electronic_polarisability_Å3_per_formula_unit": 34.6, "electronic_permittivity_tensor": [[5.11, 0, 0], [0, 5.11, 0], [0, 0, 4.72]], "born_charges_e": [{"site": "Ba1", "mean": 2.74, "tensor": [[2.7, 0, 0], [0, 2.7, 0], [0, 0, 2.83]]}, {"site": "Ba2", "mean": 2.74, "tensor": [[2.69, 0, 0], [0, 2.72, 0], [0, 0, 2.82]]}, {"site": "Sr", "mean": 2.59, "tensor": [[2.56, 0, 0], [0, 2.56, 0], [0, 0, 2.64]]}, {"site": "Ti", "mean": 6.29, "tensor": [[6.64, -0.02, 0.04], [-0.02, 6.64, 0.04], [0.02, 0.02, 5.58]]}, {"site": "O1", "mean": -2.8, "tensor": [[-1.93, 0.07, -0.02], [0.07, -1.93, -0.02], [0.01, 0.01, -4.53]]}, {"site": "O2", "mean": -3.09, "tensor": [[-2.05, 0, 0.07], [0, -5.29, 0], [0.06, 0, -1.93]]}, {"site": "O3", "mean": -3.1, "tensor": [[-2.01, 0, -0.07], [0, -5.4, 0], [-0.07, 0, -1.9]]}]}, "structure": {"cell": {"a": 7.912, "c": 8.123}, "sites": [["Ba", "2a", 0, 0, 0], ["Ba", "4b", 0, 0.5, 0.0006], ["Sr", "2a", 0, 0, 0.5089], ["Ti", "8c", 0.2492, 0.2492, 0.2591], ["O", "8c", 0.2466, 0.2466, 0.4848], ["O", "8d", 0.2476, 0, 0.7399], ["O", "8d", 0.2492, 0, 0.2408]], "relaxed_in": "r²SCAN", "starting_structure": "an ordered model of a disordered alloy, made by putting other elements into a structure from the Materials Project or the Crystallography Open Database and relaxing it with the learned potential PET-OMat"}, "ground_state": {"method": "r²SCAN", "program": "dft", "energy_above_hull_meV_per_atom": 6, "magnetic_order": "none"}, "notes_on_the_results": {"notes": ["The structure's stability wasn't tested in HSE06. In r²SCAN a vibration at Γ is imaginary, at 106i cm⁻¹."]}, "run_times": {"this_property": ["HSE06 single point (20 atoms, 3×3×3 k-mesh): 35 s on 16 vCPUs (Intel Xeon).", "HSE06 DFPT permittivity and Born charges with their ground state (20 atoms, 3×3×3 k-mesh): 3.5 min on 16 vCPUs (AMD EPYC).", "Together these used 65 vCPU-minutes."]}}